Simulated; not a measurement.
{"formula": "CoNiSi4", "space_group": "P4/mmm", "property": "barrier to an atom's migration", "of": {"atom": "Si", "mechanism": "interstitial", "path": "the easiest"}, "method": {"name": "r²SCAN in a supercell, on paths from nudged elastic bands in the learned potential PET-MAD", "program": "The DFT code, with UPET 0.3.1 and ASE 3.30 for the paths"}, "notes": ["The barrier is the least energy, above the lowest form of one isolated interstitial, at which the hops that were found join into an endless path. The energy to make the interstitial, its binding to other defects, and zero-point motion are left out.", "The supercell has 48 atoms and repeats every 9.2 Å, with the crystal's lattice held. The interstitial is neutral, since the crystal is a metal.", "The potential's own values, the hops' lengths and the size corrections come from structures that the learned potential PET-MAD relaxed and DFT didn't. The potential was trained on r²SCAN.", "Each energy has its own size correction, for the strain between the defect and its periodic copies, which the potential finds in a cell of 288 atoms.", "DFT starts each form from the potential's structure, and can relax it into another, so two forms with one energy in DFT may have become the same.", "Fixed settings of the search for hops, unless a run says otherwise: BFGS relaxes the defect's forms to 0.015 eV/Å or for 150 steps, whichever comes first. A band starts with 5 to 9 images between its ends, and has springs of 1 eV/Å² and the improved tangent. FIRE moves it to 0.3 eV/Å or for 25 steps, and then, with its top image climbing and looser limits for the others, to 0.04 eV/Å or for 80 steps. A band that passes a resting place is split there. A top image that hasn't settled is then moved on its own, by BFGS. A hop is given up if its ends relax to other places, if over 0.12 eV/Å is left on its top image, or if an atom jumps over 2.2 Å between images. In a larger cell BFGS relaxes each form and saddle to 0.01 eV/Å or for 110 steps, with a saddle kept from moving along its band. Any band still running 120 minutes into the search is stopped, and so is any relaxation at 180 minutes.", "Fixed settings of DFT's correction of a hop: it takes up to 10 quasi-Newton steps, which start from the potential's force constants and move no atom over 0.2 Å. They end once the next is predicted to change the energy by under 0.02 eV, or 0.06 after the last that is allowed, and that change is added. A saddle whose first forces reach 0.15 eV/Å (rms) is also tested by a step off it, if any step is left."], "caution": "Some of these results are doubtful; see the notes after them.", "values": {"barrier_eV": 1.36, "path_crosses_the_crystal": "in the ab plane", "hops_calculated_in_DFT": [{"between": "form A and form A", "atoms_move_by_Å": [2.36, 2.08], "saddle_above_the_lowest_form_eV": 1.36}, {"between": "form B and form A", "atoms_move_by_Å": [2.22, 2.08], "saddle_above_the_lowest_form_eV": 1.43}], "energy_above_the_lowest_form_eV": {"form B": 0.0, "form A": 0.01}, "neighbours_of_the_atom_that_moves_farthest": {"at_the_limiting_saddle": "3 Si at 2.06 to 2.29 Å and 1 Ni at 2.13 Å", "nearest_other_atom_there": "Co at 2.30 Å"}, "size_correction_in_the_barrier_eV": 0.11, "by_the_learned_potential_alone": {"barrier_eV": 1.13, "energies_along_the_limiting_hop_without_size_correction_eV": [0.0, 0.05, 0.75, 1.0, 0.87, 0.43, 0.0], "limiting_hop_bows_by_Å": 0.2}}, "structure": {"cell": {"a": 3.773, "c": 5.33}, "sites": [["Co", "1a", 0, 0, 0], ["Ni", "1d", 0.5, 0.5, 0.5], ["Si", "4i", 0, 0.5, 0.2458]], "relaxed_in": "r²SCAN", "starting_structure": "an ordered model of a disordered alloy, made by putting other elements into a structure from the Materials Project or the Crystallography Open Database and relaxing it with the learned potential PET-OMat"}, "ground_state": {"method": "r²SCAN", "program": "dft", "energy_above_hull_meV_per_atom": 0, "magnetic_order": "none"}, "notes_on_the_results": {"notes": ["As the potential relaxes it, without DFT, the interstitial can rest in several forms. Form A is at (0.49, 0.50, 0.02), with 8 Si at 2.33 to 2.53 Å, 2 Ni at 2.46 to 2.83 Å and 4 Co at 2.48 to 2.79 Å. Form B, which is 0.15 eV higher, is at (0.00, 0.03, 0.49), with 8 Si at 2.32 to 2.58 Å, 3 Ni at 2.45 to 2.85 Å and 2 Co at 2.48 to 2.82 Å.", "As the potential relaxes it, form A has equivalent places 0.4 Å apart, which the search counts as one. No saddle was sought for the step between them, so if the path needs that step, the barrier may be higher.", "On the potential's interstitial and saddle, r²SCAN found forces of 0.15 eV/Å (rms). Relaxing them in r²SCAN moved atoms by up to 0.19 Å. That took 1 step for the interstitial and 2 steps for the saddle.", "Joining hops into one network in all three directions takes 1.43 eV, by a calculation that rests partly on structures which only the potential relaxed.", "In the supercell the potential has 1.00 eV for the saddle that limits its own easiest path, and on the same structures, with no atom moved, a second potential, PET-OMat, has 1.13 eV.", "The search follows a limited number of forms and hops, and can miss a lower path. Of 5 candidate hops, 3 were followed to a saddle."]}, "run_times": {"this_property": ["The learned potential PET-MAD, relaxations and nudged elastic bands for an interstitial's hops (49 atoms, at least 3 paths, minima and saddles relaxed again with 289 atoms): 1.8 min on 16 vCPUs (Intel Xeon).", "The learned potential PET-MAD, finite-difference Hessian to precondition DFT's steps, 4 runs (49 atoms): 34 to 52 s each on 4 vCPUs (AMD EPYC), summing to 2.6 min.", "r²SCAN single point, 13 runs (49 atoms, 96 k-points): 40 to 93 s each on 16 vCPUs (AMD EPYC), summing to 14 min.", "Together these used 4.4 vCPU-hours."]}}